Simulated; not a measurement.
{"formula": "NbVGaC", "space_group": "P-3m1", "property": "Bader charges", "method": {"name": "r²SCAN, with Bader's analysis of the density", "program": "our DFT code", "known_error": "In our tests on over 100 crystals, our DFT code's and VASP's mean charges of an element differed by 0.01 e in the median, and by about 0.3 e at most, in perchlorates, where our DFT code's match a calculation with all the electrons."}, "notes": ["A Bader charge is not an oxidation state: in a salt it's usually smaller, and in an alloy it also counts how the atoms share the space.", "Our own script averages the atoms' charges, and gives any maximum of the density on a bond between two like atoms of a non-metal or metalloid to those atoms.", "Electrons between the atoms, as in an electride, count as an atom's unless the density has a maximum there."], "structure": {"cell": {"a": 3.048, "c": 13.109}, "sites": [["Nb", "2d", "1/3", "2/3", 0.0963], ["V", "2d", "1/3", "2/3", 0.4212], ["Ga", "2d", "1/3", "2/3", 0.7351], ["C", "1a", 0, 0, 0], ["C", "1b", 0, 0, 0.5]], "relaxed_in": "r²SCAN", "starting_structure": "a calculated one, made by putting other elements into a structure from the Materials Project or the Crystallography Open Database and relaxing it with the learned potential PET-OMat"}, "values": {"mean_charges_e": {"Nb": 1.23, "V": 1.24, "Ga": -0.65, "C": -1.83}, "mean_basin_volumes_Å3": {"Nb": 13.4, "V": 9.7, "Ga": 18.7, "C": 10.9}}, "ground_state": {"method": "r²SCAN", "program": "our DFT code", "energy_above_hull_meV_per_atom": 35, "magnetic_order": "none"}, "run_times": {"this_property": ["Our DFT code, r²SCAN single point with Bader charges (8 atoms, 972 k-points): 23 s on 4 vCPUs (AMD EPYC)."]}}